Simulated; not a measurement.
{"formula": "Na2B2Se7", "space_group": "C2/c", "property": "relaxed structure and formation energy", "method": {"name": "r²SCAN", "program": "dft", "known_error": "On compounds other than oxides and halides in our tests, it missed measured formation enthalpies by 0.06 eV per atom and volumes by 1.6% on average. Its competing phases and elements may have used any of our builds. Put on one zero, their energies agreed within 0.13 meV per atom in nine of ten, but about one magnetic run in fifty ended in another state."}, "notes": ["A learned potential took the relaxation's first steps, and DFT finished it. No distortion of lower symmetry was looked for, except any that an order of spins or orbitals brings, so the crystal may be unstable against one.", "The hull is built from a list of measured and predicted phases of these elements, in the same method. Most of those were relaxed by a learned potential and then loosely by DFT, which in a few left the potential's cell as it was.", "A label such as Se1 counts that element's sites, in the structure's order.", "The formation energy is relative to bcc Na, α-rhombohedral B and trigonal Se.", "Our list of phases has no other structure of this formula, so none was compared.", "The gap in r²SCAN is typically 20 to 30% too narrow, by our tests."], "structure": {"cell": {"a": 14.981, "b": 6.766, "c": 11.95, "beta": 119.25}, "sites": [["Na", "8f", 0.1081, 0.2193, 0.0402], ["B", "8f", 0.1175, 0.2824, 0.3501], ["Se", "4e", 0, 0.4795, 0.25], ["Se", "8f", 0.0868, 0.003, 0.2753], ["Se", "8f", 0.1227, 0.3172, 0.5224], ["Se", "8f", 0.2378, 0.3886, 0.3323]], "relaxed_in": "r²SCAN", "before_relaxation": {"source": "a measured one from the Crystallography Open Database", "space_group": "C2/c", "cell": {"a": 14.919, "b": 6.703, "c": 11.863, "beta": 119.17}, "sites": [["Na", "8f", 0.1069, 0.2216, 0.0322], ["B", "8f", 0.118, 0.2857, 0.3518], ["Se", "4e", 0, 0.4822, 0.25], ["Se", "8f", 0.0865, 0.0027, 0.2741], ["Se", "8f", 0.1238, 0.3139, 0.5249], ["Se", "8f", 0.2378, 0.3938, 0.333]]}}, "values": {"formation_energy_eV_per_atom": -0.51, "energy_above_hull_meV_per_atom": 0, "cohesive_energy_eV_per_atom": 3.44, "band_gap_eV": 1.84, "gap_is_direct": false, "least_direct_gap_eV": 1.93, "density_g_per_cm3": 3.9, "volume_Å3_per_atom": 24.02, "magnetic_order": "none", "dimensions_of_bonding": 3, "is_polar": false, "nearest_neighbours_Å": {"B–Se": 2.04, "Na–Se": 3.04}, "neighbours": {"Na": "8 Se at 3.04 to 3.65 Å [1 more Se at 3.77 Å]", "B": "4 Se (1 at 2.04, 2 at 2.05 and 1 at 2.06 Å)", "Se1": "2 B at 2.06 Å (99° apart) and 2 Na at 3.65 Å", "Se2": "1 B at 2.05 Å, 1 Se at 2.37 Å (B–Se–Se 95°) and 2 Na at 3.32 and 3.38 Å", "Se3": "1 B at 2.04 Å, 1 Se at 2.40 Å (B–Se–Se 105°) and 3 Na (1 at 3.16, 1 at 3.23 and 1 at 3.65 Å)", "Se4": "1 B at 2.05 Å, 1 Se at 2.40 Å (B–Se–Se 103°) and 2 Na at 3.04 and 3.26 Å"}, "shortest_distances_of_other_pairs_Å": {"Na–B": 3.66}, "lowest_mixture_of_other_formulas": [{"formula": "Na3B5Se9", "space_group": "I4_1/acd", "share_of_atoms": 0.618, "formation_energy_eV_per_atom": -0.562, "structure_is_from": "the Materials Project"}, {"formula": "NaSe2", "space_group": "I-42d", "share_of_atoms": 0.218, "formation_energy_eV_per_atom": -0.685, "structure_is_from": "the Materials Project"}, {"formula": "Se", "share_of_atoms": 0.164}], "energy_above_that_mixture_meV_per_atom": -13}, "measured": ["Measured at an unlisted temperature: a = 14.919 Å, b = 6.703 Å, c = 11.863 Å and β = 119.17° (Hammerschmidt et al., Zeitschrift für anorganische und allgemeine Chemie, 1994; COD 1510772). The relaxed volume is 2.0% larger. In the measured cell, the relaxed fractional coordinates put every atom within 0.09 Å of its measured place.", "Measured: volume 23.54 Å³/atom (diffraction)."], "notes_on_the_results": {"notes": ["Through its 8 Se, Na shares edges with 2 Na and 3 B, and corners with 7 Na and 3 B. Through its 4 Se, B shares edges with 3 Na, and corners with 3 Na and 1 B (B–Se–B 99°).", "The relaxed crystal is itself among the listed phases, one from the Materials Project, and the Materials Project or the COD lists a sample in its space group.", "No moments survive from a start with parallel spins.", "The band gap is indirect, from Γ to a point near k = (0, 0.51, 0). The least direct gap lies at Γ. Here k is in the reciprocal axes of the conventional cell."]}, "run_times": {"relaxation_and_ground_state": ["The learned potential PET-MAD, first guess at the structure, which DFT may not use (22 atoms): 16 s on 4 vCPUs (AMD EPYC).", "r²SCAN single point, 2 runs (22 atoms): 11 s (24 k-points, spin-polarised) and 12 s (72 k-points) on 16 vCPUs (AMD EPYC).", "r²SCAN relaxation (22 atoms, 24 k-points, 7 steps): 17 s on 16 vCPUs (AMD EPYC).", "r²SCAN single point with band energies, 3 runs (22 atoms, 24 k-points): from 12 s (bands at 22 k-points) to 24 s (bands at 55 k-points) on 16 vCPUs (AMD EPYC), summing to 51 s.", "Together these used 25 vCPU-minutes."]}}